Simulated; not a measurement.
{"formula": "Ni3(BO3)2", "space_group": "Pnnm", "property": "relaxed structure and ground state", "method": {"name": "revPBE", "program": "dft", "in_general": "The crystal is relaxed with density functional theory in a plane-wave PAW code, using revPBE, a GGA functional, with spin. DFT starts from a learned potential's guess (PET-MAD or PET-OMat) where that lies near the starting structure, and from the starting structure too where the guess goes far. A few collinear magnetic orders are tried wherever a moment survives, and the relaxation keeps the starting symmetry unless such an order lowers it. All this is at 0 K, for perfectly ordered crystals, without zero-point energy, spin–orbit coupling, a Hubbard U or long-range dispersion forces."}, "structure": {"cell": {"a": 4.504, "b": 5.531, "c": 8.431}, "sites": [["Ni", "2a", 0, 0, 0], ["Ni", "4f", 0, 0.5, 0.1837], ["B", "4g", 0.4599, 0.2517, 0], ["O", "4g", 0.2448, 0.6772, 0], ["O", "8h", 0.1994, 0.7006, 0.3603]], "relaxed_in": "revPBE", "starting_structure": "a measured one from the Crystallography Open Database", "before_relaxation": {"space_group": "Pnnm", "cell": {"a": 4.459, "b": 5.396, "c": 8.297}, "sites": [["Ni", "2a", 0, 0, 0], ["Ni", "4f", 0, 0.5, 0.1843], ["B", "4g", 0.4561, 0.2551, 0], ["O", "4g", 0.2489, 0.6757, 0], ["O", "8h", 0.2012, 0.7011, 0.3601]]}}, "values": {"volume_Å3_per_atom": 9.55, "density_g_per_cm3": 4.64, "formation_energy_eV_per_atom": -1.303, "band_gap_eV": 1.13, "least_direct_gap_eV": 1.16, "magnetic_order": "antiferromagnetic", "net_spin_moment_μB_per_formula_unit": 0.0, "largest_atomic_spin_moment_μB": 1.57}, "measured": ["Measured at an unlisted temperature: a = 4.459 Å, b = 5.396 Å and c = 8.297 Å (Zeitschrift für Kristallographie 166, 129, 1984; COD 9011451). The relaxed volume is 5.2% larger. In the measured cell, the relaxed fractional coordinates put every atom within 0.03 Å of its measured place."], "notes_on_the_results": {"notes": ["Relaxed Ni₃(BO₃)₂: space group Pnnm, 22 atoms in the primitive cell, 9.55 Å³ per atom, 4.64 g/cm³", "Neighbours: Ni1 has 6 O (2 at 2.10 and 4 at 2.11 Å) [NiO₆ octahedron, angles 68 to 112°]. Ni2 has 6 O (2 at 2.06, 2 at 2.14 and 2 at 2.17 Å) [NiO₆ octahedron, angles 81 to 105°]. B has 3 O (1 at 1.39 and 2 at 1.41 Å). O1 has 1 B at 1.39 Å and 3 Ni (1 at 2.10 and 2 at 2.14 Å). O2 has 1 B at 1.41 Å and 3 Ni (1 at 2.06, 1 at 2.11 and 1 at 2.17 Å). The shortest Ni–Ni distance is 3.10 Å.", "Formation energy: −1.303 eV per atom, from ferromagnetic fcc Ni (space group Fm-3m), α-rhombohedral B (space group R-3m) and O₂ molecules.", "Magnetism: antiferromagnetic, with no net moment. Spins are parallel out to 3.17 Å, and opposed in half of the Ni1–Ni2 pairs at 3.49 Å and in half of the Ni2–Ni2 pairs at 3.74 Å. The moments within atomic spheres, whose radii are about 0.4 of each atom's shortest bond and so grow with it, are Ni1 ±1.53; Ni2 ±1.57; O1 ±0.10; O2 ±0.12 and ±0.05 μB.", "This is the lowest state found from 26 collinear starts. On the structure relaxed from parallel spins, rougher runs with fewer k-points give the states these energies in meV per Ni, by the share of pairs that are opposed: this order (none of Ni2–Ni2 at 3.11 Å, half of Ni1–Ni2 at 3.49 Å and 2/5 of Ni1–Ni1 at 5.53 Å), −21; all of Ni2–Ni2 at 3.11 Å, half of Ni1–Ni2 at 3.49 Å and none of Ni1–Ni1 at 5.53 Å, −17.1; all of Ni2–Ni2 at 3.11 Å, half of Ni1–Ni2 at 3.49 Å and 4/5 of Ni1–Ni1 at 5.53 Å, −16.9; parallel, 0. With each relaxed and with the full k-points, this state lies 21 meV per Ni below parallel spins. The list leaves out further states, from −15.8 up.", "Band gap (revPBE): 1.13 eV, indirect. The least direct gap is 1.16 eV. That is in the zone of the magnetic cell, which is twice as large as the crystal's primitive cell and folds its bands."]}, "run_times": {"this_calculation": ["revPBE single point, 23 runs: from 12 s (22 atoms, 72 k-points, light settings) to 2.5 min (44 atoms, 36 k-points, spin-polarised, light settings) on 4 vCPUs (AMD EPYC), summing to 24 min.", "revPBE single point, 10 runs (spin-polarised): from 7 s (44 atoms, 32 k-points, light settings) to 27 s (44 atoms, 96 k-points) on 16 vCPUs, summing to 2.6 min.", "revPBE relaxation, 2 runs (spin-polarised): 87 s (22 atoms, 108 k-points, 10 steps) and 3.4 min (44 atoms, 96 k-points, 6 steps) on 16 vCPUs.", "revPBE single point with band energies, 3 runs (44 atoms, 96 k-points, spin-polarised): from 57 s (bands at 39 k-points) to 2.9 min (bands at 71 k-points) on 16 vCPUs, summing to 4.8 min.", "Together these used 4.9 vCPU-hours."]}}